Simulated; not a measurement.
{"formula": "W3Mo4Cr", "space_group": "P4/mmm", "property": "magnetic ground state among collinear orders", "method": {"name": "r²SCAN", "program": "dft", "known_error": "On metals of V to Ni other than oxides and halides in our tests, it told rightly whether a magnet has a net moment or is an antiferromagnet in 82 of 96, made strong magnets' net moments 14% too large on average, and gave moments to 13 of 22 that have no magnetic order. Its competing phases and elements may have used any of our builds. Put on one zero, their energies agreed within 0.13 meV per atom in nine of ten, but about one magnetic run in fifty ended in another state."}, "notes": ["The moments are spins alone, and a site's is that within a sphere whose radius is about 0.4 of its atom's shortest bond.", "A label such as W1 counts that element's sites, in the structure's order.", "The values with spin–orbit coupling rest on a further run, with no atom moved and the spins started along c. All the others leave it out.", "Moments that are too large can reverse the polarisation's sign, as they do in iron.", "r²SCAN puts the magnetic metals Cr, Fe and Co too low in energy beside many of their compounds, so one that has been made can seem unstable, most of all where that element is among its competing phases.", "In our tests r²SCAN made most magnetic metals' net moments too large, a few by over half. A weak moment can be several times too large, and even a large one may not be real."], "caution": "Some of these results are doubtful; see the notes after them.", "structure": {"cell": {"a": 3.13, "c": 12.48}, "sites": [["W", "1a", 0, 0, 0], ["W", "2g", 0, 0, 0.255], ["Mo", "2h", 0.5, 0.5, 0.1272], ["Mo", "2h", 0.5, 0.5, 0.3812], ["Cr", "1b", 0, 0, 0.5]], "relaxed_in": "r²SCAN", "starting_structure": "a calculated one from the Alexandria database"}, "values": {"magnetic_order": "ferromagnetic", "kind_of_order_is_decided_in_this_method": false, "net_moment_μB_per_formula_unit": 0.21, "magnetisation_T": 0.02, "site_moments_μB": {"W1": 0.05, "W2": 0.08, "Mo1": -0.07, "Mo2": -0.25, "Cr": 0.71}, "spin_polarisation_at_fermi_level_percent": -1, "with_spin_orbit": {"sizes_of_spin_moments_μB": {"Mo": {"from": 0.07, "to": 0.24}, "Cr": 0.69}, "net_spin_moment_μB_per_formula_unit": 0.21}, "without_it_on_the_same_k_points": {"sizes_of_spin_moments_μB": {"Mo": {"from": 0.07, "to": 0.24}, "Cr": 0.7}, "net_spin_moment_μB_per_formula_unit": 0.21}, "list_of_orders": [{"order": "parallel spins", "energy_meV_per_magnetic_atom": 0}, {"order": "spins opposed in all of the Cr–Mo2 pairs at 2.66 Å and all of the Mo2–Mo2 pairs at 9.53 Å", "energy_meV_per_magnetic_atom": 11.5}, {"order": "no moments", "energy_meV_per_magnetic_atom": 15.7}]}, "ground_state": {"method": "r²SCAN", "program": "dft", "energy_above_hull_meV_per_atom": 74}, "notes_on_the_results": {"notes": ["By their coarse meshes of k-points, the list's energies can be several meV off.", "The polarisation is averaged over about 0.1 eV, and is negative since it favours the minority spin.", "The magnetic order is undecided, since the lowest states are too close to rank with confidence. The values are for one of them.", "This is the lowest state found from 19 collinear starts. The list's distances and energies, per Cr, are from rougher runs with fewer k-points, on the structure relaxed from parallel spins. With the two compared states relaxed and with the full k-points, the best other state, which has no moments, lies 3.5 meV per Cr higher."]}}